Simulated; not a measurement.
{"formula": "C32H28MnO10", "space_group": "P-1", "property": "orbital make-up of the electronic states", "method": {"name": "r²SCAN+rVV10, with Löwdin's projections of the states", "program": "our DFT code", "known_error": "In our tests on 61 crystals, our DFT code and VASP agreed within 0.05 eV on a centre and 1 point on a share nine times in ten, but another choice of orbitals often changes a share by 10 to 60% of itself, and typically moves a centre by 0.1 eV, or by 0.3 for an early metal's d and 0.7 for a metal's p."}, "notes": ["Our DFT code projects the states on free atoms' orbitals, made orthogonal by Löwdin's method, and our own script averages over energy, so counts and shares are approximate.", "A shell's centre is the mean energy of the middle 80% of its filled states, over all its element's atoms, and its marks are the means around their 10% and 90% points. Its count includes its share of the bonds, so a formally empty shell has one too.", "Energies are from the valence-band top, and states are counted down to −12 eV. A shell may have gaps between its marks, so its centre is a mean and needn't be a level. Weight in a distant band can pull a mark far out, and the centre too.", "The shares of the highest filled and the lowest empty state are means over any states that are degenerate with them. Those within 0.3 eV can differ, since a flatter band nearby can outweigh that state.", "The rest of the states lies in shells that aren't named, such as most elements' outer s, or in no orbital, as between the atoms. Most metals' empty p shells aren't projected on, so their neighbours' counts and shares take in part of that weight.", "The remaining notes are on the crystal's structure and ground state.", "Without a U, the gap in r²SCAN+rVV10 of a compound with moments on an open d shell can be several times too narrow.", "r²SCAN+rVV10 can choose the wrong magnetic order, or give one to a crystal that really has none."], "caution": "Some of these results are doubtful; see the notes after them.", "values": {"filled_shells": {"Mn 3d": {"electrons_per_atom": 5.2, "centre_eV": -1.72, "lower_mark_eV": -4.8, "upper_mark_eV": -0.1}, "H 1s": {"electrons_per_atom": 0.6, "centre_eV": -7.07, "lower_mark_eV": -10.4, "upper_mark_eV": -4.4}, "C 2p": {"electrons_per_atom": 2.6, "centre_eV": -6.18, "lower_mark_eV": -10.0, "upper_mark_eV": -2.4}, "O 2p": {"electrons_per_atom": 4.5, "centre_eV": -5.55, "lower_mark_eV": -9.4, "upper_mark_eV": -2.4}}, "shares_within_0.3_eV_of_the_valence_band_top_percent": {"Mn 3d": 65, "O 2p": 26, "C 2p": 3, "the rest": 4}, "shares_within_0.3_eV_of_the_conduction_band_bottom_percent": {"C 2p": 86, "O 2p": 9, "H 1s": 1, "Mn 3d": 1, "the rest": 3}, "shares_of_the_highest_filled_state_percent": {"Mn 3d": 65, "O 2p": 27, "C 2p": 3, "the rest": 4}, "shares_of_the_lowest_empty_state_percent": {"C 2p": 86, "O 2p": 8, "H 1s": 1, "Mn 3d": 1, "the rest": 3}}, "structure": {"cell": {"a": 4.534, "b": 11.43, "c": 13.366, "alpha": 90.19, "beta": 96.56, "gamma": 99.38}, "sites": [["Mn", "1a", 0, 0, 0], ["H", "2i", -0.033, 0.558, 0.9075], ["H", "2i", 0.0053, 0.0622, 0.7347], ["H", "2i", 0.1532, 0.7985, 0.3962], ["H", "2i", 0.1092, 0.6933, 0.9788], ["H", "2i", 0.1763, 0.5187, 0.7628], ["H", "2i", 0.2472, 0.1781, 0.1318], ["H", "2i", 0.2343, 0.6802, 0.1576], ["H", "2i", 0.2978, 0.2376, 0.494], ["H", "2i", 0.3461, 0.6317, 0.9031], ["H", "2i", 0.2831, 0.0514, 0.4224], ["H", "2i", 0.381, 0.8453, 0.5898], ["H", "2i", 0.3979, 0.5386, 0.284], ["H", "2i", 0.4898, 0.109, 0.0937], ["H", "2i", 0.4923, 0.9679, 0.6763], ["C", "2i", 0.0101, 0.325, 0.2654], ["C", "2i", 0.0459, 0.5347, 0.6032], ["C", "2i", 0.0492, 0.2274, 0.6559], ["C", "2i", 0.0829, 0.5735, 0.706], ["C", "2i", 0.0796, 0.3914, 0.4713], ["C", "2i", 0.1161, 0.4247, 0.5741], ["C", "2i", 0.115, 0.6441, 0.9095], ["C", "2i", 0.1356, 0.1495, 0.7285], ["C", "2i", 0.1556, 0.2561, 0.3387], ["C", "2i", 0.1845, 0.2883, 0.4383], ["C", "2i", 0.2148, 0.3416, 0.6506], ["C", "2i", 0.3931, 0.1827, 0.7966], ["C", "2i", 0.4272, 0.0969, 0.3691], ["C", "2i", 0.4394, 0.7044, 0.2086], ["C", "2i", 0.47, 0.3742, 0.7201], ["C", "2i", 0.4907, 0.0966, 0.8716], ["O", "2i", -0.0111, 0.2837, 0.1694], ["O", "2i", 0.2461, 0.8811, 0.0838], ["O", "2i", 0.2604, 0.1631, 0.3002], ["O", "2i", 0.3163, 0.1487, 0.0719], ["O", "2i", 0.3027, 0.0032, 0.8844]], "relaxed_in": "r²SCAN+rVV10", "starting_structure": "a measured one from the Crystallography Open Database"}, "ground_state": {"method": "r²SCAN+rVV10", "program": "our DFT code", "energy_above_hull_meV_per_atom": 194, "magnetic_order": "antiferromagnetic"}, "notes_on_the_results": {"notes": ["What a shell has below the lowest energy that is counted, as in the 2s bands of N, O and F, is left out, so its count can be short. That limit may run through a band here, so the marks and centres of H 1s may depend on it.", "The remaining notes are on the crystal's structure and ground state.", "Its volume ends 5% smaller than in the measured structure from which it began. The calculation leaves out thermal and zero-point expansion."]}, "run_times": {"this_property": ["Our DFT code, r²SCAN+rVV10 single point with density of states (142 atoms, 3×3×3 k-mesh, 175-point k-mesh for the density of states, spin-polarised): 25 min on 16 vCPUs (AMD EPYC)."]}}